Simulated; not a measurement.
{"title": "Diffusion of W through OsAl, by Os vacancies", "series": ["Guests in OsAl, on the Os site", "W in intermetallic compounds, on a host atom's site"], "method": "Plane-wave PAW DFT in our DFT code, in a neutral periodic cell of the ideal crystal, of fixed size, at 0 K, with no zero-point energy or spin–orbit coupling. The learned potentials PET-MAD-S 1.6 and PET-OMat-S 1.0 proposed starting structures, and give none of the values. r²SCAN relaxed them with quicker settings: a 2×2×2 k-mesh, a smearing of 0.2 eV, coarser grids, larger cores for a host's late metals, and plane waves that fade out around 390 eV. r²SCAN's energies are single points at those structures, on a 5×5×5 mesh (interpolated from a coarser one) with that cutoff at 570 eV and a search for lower electronic and magnetic states, and are extrapolated from a smearing of 0.1 eV to none. PBEsol, RPBE and optB86b-vdW gave single points on the coarse mesh, with spin only where r²SCAN has moments and with those structures stretched to each one's own lattice, and take r²SCAN's correction for the mesh.", "search": "As the barrier was high, each potential led a search of its own. In the one that is kept, the potential found 10 forms and tried 57 paths between them. Over both, r²SCAN made 31 relaxations, screened the saddles that could matter by single points, and made 24 climbing-image elastic bands, from bent starts. No saddle's vibrations were calculated. The search allows one vacancy, within 5.4 Å of the guest, and at most one host atom on a wrong site, so it leaves out clusters of vacancies. This is diffusion through the perfect lattice, while in a real film grain boundaries are often much faster.", "definitions": "The migration barrier is the highest saddle of the lowest path found on which the guest can travel without end, over the defect's lowest form. The pair has to travel as a whole, so the vacancy must also get round the guest, or leave it and come back. A binding energy is positive where the two attract. The activation energies are the highest saddle over the lone guest on its site, with and without the cost of making the vacancy, and hold at low temperature while few guests are paired. But where a vacancy costs less than the binding energy, most guests on these sites are paired in equilibrium, so the one with equilibrium vacancies counts from the pair, and equals the migration barrier. Clusters aren't allowed for. A guest that prefers another sort of site has to pay that difference too. A removed host atom goes to a reservoir at either of two limits. Each is where the host meets that pure element (hexagonal close-packed Os; face-centred cubic Al) or, if that comes first, where the other element's vacancies cost nothing. Each method has its own limits, which are named as in r²SCAN. These are outer bounds, which ignore antisites, the host's other compounds and any that the guest would form. A relaxation volume is by how much the defect would swell a free crystal, and directions are on the conventional cell's three axes.", "known_errors": "Against measurements, the main method's activation energies with equilibrium vacancies, taken at a pure element's chemical potential or midway between the two and not at these records' narrower limits, were 51% off on average (2.25 eV, and at worst 101% too high, for Mo in MoSi₂) for 10 cases in TiC, ZrC, NbC, NiAl, MoSi₂, TiSi₂, CoSi₂ and TiN, and 9 were too high. That misses our mark for the values. The other functionals erred alike. The cell's size and the search's limits explain a part. The rest, which wasn't tested, is probably that real samples are off stoichiometry, and diffuse by clusters of defects or along boundaries. So diffusion in a real film may be many decades faster. The barrier wasn't checked apart from the other terms. In tests, a final mesh 1.6 times as dense moved 9 barriers by 0.01 eV on average (0.4% of their size, and 0.03 eV at most), and 21 vacancies' formation energies by 0.03 eV on average (1.4% of their size, and 0.13 eV at most). Cells of twice the size moved 14 barriers by 0.09 eV on average (3.0% of their size, and 0.39 eV at most), and 12 vacancies' formation energies by 0.07 eV on average (2.3% of their size, and 0.29 eV at most). VASP in our DFT code's place moved 7 barriers by 0.01 eV on average (0.3% of their size, and 0.02 eV at most), and 4 vacancies' formation energies by 0.01 eV on average (0.3% of their size, and 0.02 eV at most). The search can miss a lower path or form. Of 53 routes that a test searched again, twice as hard and with other potentials, 4 ended with a saddle or a resting form over 0.1 eV lower, and 2 with one that much higher, by up to 23% of the barrier. Binding energies are less sure in proportion. The denser mesh moved 7 of them by 0.03 eV on average (9% of their size, and 0.06 eV at most), and the larger cells moved 10 by 0.04 eV (10%, and 0.14 eV at most).", "doubts": ["Some of these results are doubtful; see the notes after them."], "host": {"name": "OsAl", "structure": "CsCl type", "space_group": "Pm-3m (221)", "r²SCAN lattice constants, Å": [2.998, 2.998, 2.998], "r²SCAN bulk modulus, GPa": 253, "supercell": "108 sites, at least 12.72 Å from their images", "formation energy, eV per atom": {"r²SCAN": -0.44, "PBEsol": -0.35, "RPBE": -0.36, "optB86b-vdW": -0.37}, "r²SCAN mean Bader charges, e": {"Os": -2.29, "Al": 2.29}, "r²SCAN chemical potentials, in eV from the pure elements'": {"Os-rich": {"Os": 0.0, "Al": -0.89}, "Al-rich": {"Os": -0.89, "Al": 0.0}}}, "values": {"migration barrier, eV": {"PBEsol": 3.56, "RPBE": 3.27, "optB86b-vdW": 3.36}, "vacancy's formation energy, eV": {"against pure Os": {"r²SCAN": 1.46, "PBEsol": 1.39, "RPBE": 1.25, "optB86b-vdW": 1.36}, "Os-rich": {"r²SCAN": 1.46, "PBEsol": 1.39, "RPBE": 1.25, "optB86b-vdW": 1.36}, "Al-rich": {"r²SCAN": 0.57, "PBEsol": 0.69, "RPBE": 0.53, "optB86b-vdW": 0.63}}, "activation energy with equilibrium vacancies, eV": {"Os-rich": {"PBEsol": 4.1, "RPBE": 3.68, "optB86b-vdW": 3.92}, "Al-rich": {"PBEsol": 3.56, "RPBE": 3.27, "optB86b-vdW": 3.36}}, "r²SCAN binding energy of a pair 5.19 Å apart, partly with the quicker settings, eV": 0.22, "the path's highest hop that moves the guest": {"in which": "an atom of Al moves 2.5 Å and the guest moves 2.24 Å", "its top over the lowest pair, eV": {"r²SCAN": 2.6, "PBEsol": 2.42, "RPBE": 2.3, "optB86b-vdW": 2.33}}, "directions": "That barrier is for travel in all three dimensions."}, "rates": {"about": "Each is log₁₀ of a rate in s⁻¹, as ν exp(−E/kT) with that functional's energy. ν is 3.1 THz, the frequency in a sine-shaped well of the limiting hop's r²SCAN height, length and mass. That leaves out the entropy and the number of equivalent hops, which can add two or more decades, and an error of 0.1 eV is 0.75 decades at 400 °C.", "one pair's passages over the highest saddle": {"100 °C": {"r²SCAN": -35.0, "PBEsol": -35.6, "RPBE": -31.7, "optB86b-vdW": -32.9}, "400 °C": {"r²SCAN": -13.8, "PBEsol": -14.2, "RPBE": -12.0, "optB86b-vdW": -12.6}, "800 °C": {"r²SCAN": -4.0, "PBEsol": -4.2, "RPBE": -2.9, "optB86b-vdW": -3.3}}}, "the lowest form, in r²SCAN": {"form": "The guest is on a site of Al, 0.09 Å from its centre. Empty or shared site: Os (2.5 Å from the guest). An atom of Al (2.7 Å from the guest) stands on a site of Os.", "guest's nearest atoms' distances, Å": {"Os": [2.54, 2.57, 2.57, 2.62, 2.64, 2.64], "Al": [2.72, 2.94, 2.94, 2.97, 3.05, 3.11, 3.11]}, "guest's Bader charge, e": 0.7, "guest's Bader volume, Å³": 15.0, "guest's moment, μB": 0.0, "relaxation volume, Å³": 3.0, "atoms around the guest (x y z from it, Å)": "Os 1.44 -1.44 -1.53; Os -1.56 -1.41 1.47; Os 1.41 1.57 1.47; Os -1.53 1.53 -1.48; Os -1.56 -1.46 -1.55; Os 1.47 1.56 -1.55; Al -1.59 1.59 1.52; Al -0.04 -2.94 0.00; Al 2.94 0.04 0.00; Al 0.04 -0.04 2.97; Al -0.06 0.06 -3.05; Al -0.01 3.11 -0.09; Al -3.11 0.01 -0.09"}, "the highest saddle, in r²SCAN": {"on a hop in which": "an atom of Os moves 3.01 Å", "that atom's nearest atoms' distances, Å": {"Al": [2.36, 2.38, 2.42], "W": [2.43]}, "guest's nearest atoms' distances, Å": {"Os": [2.43, 2.51, 2.51, 2.55, 2.58, 2.63], "Al": [2.77, 2.94, 2.96, 2.97, 3.07]}, "guest's Bader charge, e": 0.59, "guest's Bader volume, Å³": 14.8, "guest's moment, μB": 0.0, "relaxation volume, Å³": 10.0, "atoms around the guest (x y z from it, Å)": "Os -1.61 0.08 -1.82; Os 1.45 -1.51 1.38; Os 1.39 1.58 1.38; Os -1.58 -1.43 1.41; Os 1.40 -1.41 -1.64; Os 1.41 1.49 -1.65; Al -1.62 1.61 1.56; Al 0.00 -0.01 2.94; Al -0.11 -2.96 -0.18; Al 2.96 0.04 -0.13; Al -0.05 3.06 -0.23; Al -3.21 0.02 0.00; Al 0.17 0.04 -3.40"}, "path": {"about": "Energies here are r²SCAN's with the quicker settings, over form A, which is the lowest with the final ones. These hops can be repeated without end, and each round advances the guest by 2.12 Å along [0 1 -1] on average.", "forms": {"A": {"energy, eV": 0.0, "form": "The guest is on a site of Al, 0.09 Å from its centre. Empty or shared site: Os (2.5 Å from the guest). An atom of Al (2.7 Å from the guest) stands on a site of Os."}, "B": {"energy, eV": 0.13, "form": "The guest is on a site of Al, 0.06 Å from its centre. Empty or shared site: Os (2.6 Å from the guest). An atom of Al (2.8 Å from the guest) stands on a site of Os."}, "C": {"energy, eV": 0.83, "form": "The guest is on a site of Os, 0.27 Å from its centre. Empty site: Os (4.0 Å from the guest)."}}, "hops": [{"from": "A", "to": "B", "in which": "an atom of Os moves 3.01 Å", "top, eV": 3.54}, {"from": "B", "to": "A", "in which": "an atom of Os moves 3.01 Å", "top, eV": 3.54}, {"from": "A", "to": "C", "in which": "an atom of Al moves 2.5 Å and the guest moves 2.24 Å", "top, eV": 2.6}, {"from": "C", "to": "A", "in which": "an atom of Al moves 2.5 Å and the guest moves 2.24 Å", "top, eV": 2.6}, {"from": "A", "to": "A", "in which": "an atom of Al moves 2.49 Å and an atom of Al moves 2.49 Å", "top, eV": 1.51}]}, "notes_on_the_results": {"doubts": ["In r²SCAN the guest and a vacancy on the Os sites still attract by 0.22 eV when 5.19 Å apart. If that comes from the cell's size, that site's solution, binding and activation energies are off by up to as much.", "A host atom's hop limits the path, and atoms can take wrong sites well under its top. Cycles with two host atoms on wrong sites weren't tried, so the barrier is an upper bound.", "The host's atoms are arranged otherwise in the lowest pair than round the lone vacancy. The other methods take r²SCAN's choice for each, which may itself make their binding energies differ."]}, "run_times": ["r²SCAN relaxation of the perfect supercell, in our DFT code (108 atoms): 31 s on 16 vCPUs (AMD EPYC).", "r²SCAN single points at the full cutoff, on the fine mesh with a search for lower electronic states, and on the coarse mesh, in our DFT code, 7 runs (107 to 108 atoms): 37 to 51 s each on one H100.", "single points in PBEsol, RPBE, optB86b-vdW, in our DFT code, 4 runs (107 to 108 atoms): 13 to 38 s each on one H100.", "relaxations of a reference crystal or molecule in each functional, in our DFT code, 8 runs (1 to 2 atoms): 6 to 20 s each on 8 vCPUs (AMD EPYC).", "a search for forms and paths with the learned potential PET-MAD-S 1.6, which only proposes structures (107 atoms): 1,105 s on 8 vCPUs (AMD EPYC).", "a stretch of the search for the lowest path, which is many r²SCAN relaxations and elastic bands, in our DFT code, 2 runs (107 atoms): 229 to 330 s each on one H100.", "a search for forms and paths with the learned potential PET-OMat-S 1.0, which only proposes structures (107 atoms): 454 s on 8 vCPUs (Intel Xeon).", "a search for single sites' forms with the learned potential PET-MAD-S 1.6, which only proposes structures, 2 runs (107 to 108 atoms): 84 to 306 s each on 4 vCPUs (Intel Xeon).", "r²SCAN relaxations of one site, in our DFT code, 2 runs (107 to 108 atoms): 28 to 173 s each on 8 vCPUs (AMD EPYC, Intel Xeon 6975P-C)."]}